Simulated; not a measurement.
{"formula": "TbMoO4F", "space_group": "P2_1/c", "property": "large polarons", "method": {"name": "r²SCAN, by Fröhlich's model and Feynman's solution of it, from the band masses, the Born charges and the vibrations at Γ", "program": "our DFT code", "known_error": "In our tests on six simple semiconductors and halides, the electrons' coupling lay within 20% of the value that follows from measurements in five (listed by Devreese, arXiv:cond-mat/0004497) and was half of it in CuCl (whose measured phonon we took from memory), and holes, edges of d or f bands and compounds of Pb, Bi or Po weren't tested; none of those tests used our PAW files with 4f in the core."}, "notes": ["With 4f held in the core, the band edges are those of the other electrons, and the real crystal may have a 4f level between them.", "Masses are in electron masses, at the polar phonons' energy from each band edge, and α is the Fröhlich coupling. The model leaves out short-range forces, which can trap a carrier whatever its α.", "Here k is in the reciprocal vectors of the cell that is given.", "The remaining notes are on the crystal's structure and ground state.", "Tb is calculated as trivalent, with its 4f electrons held in the core, so their moment and levels are left out. Its PAW file is pslibrary's, regenerated with an added f projector that was set by agreement with VASP.", "Tb's filled 4f level can really lie above the anions' bands, and narrow the gap greatly.", "The gap in r²SCAN is usually too narrow, unless a real 4f level lies inside it."], "structure": {"cell": {"a": 5.217, "b": 12.321, "c": 6.674, "beta": 113.07}, "sites": [["Tb", "4e", 0.1386, 0.0516, 0.3], ["Mo", "4e", 0.422, 0.1432, 0.8706], ["O", "4e", 0.1931, 0.0657, 0.9614], ["O", "4e", 0.264, 0.6535, 0.4079], ["O", "4e", 0.3079, 0.2242, 0.2935], ["O", "4e", 0.495, 0.0693, 0.6644], ["F", "4e", 0.0453, 0.5987, 0.9622]], "relaxed_in": "r²SCAN", "starting_structure": "a calculated one from the Materials Project"}, "values": {"electron_frohlich_coupling": 6.15, "electron_polaron_binding_meV": null, "electron_polaron_mass_m_e": null, "hole_frohlich_coupling": 5.74, "hole_polaron_binding_meV": null, "hole_polaron_mass_m_e": null, "mean_longitudinal_polar_phonon_meV": 53}, "ground_state": {"method": "r²SCAN", "program": "our DFT code", "energy_above_hull_meV_per_atom": 0, "magnetic_order_without_4f_moments": "none"}, "notes_on_the_results": {"notes": ["ε∞ is 3.49 and ε₀ is 9.83, and 1/ε∞ − 1/ε₀, as a mean over directions, is 0.184. The longitudinal polar modes that screen most lie between 23 and 122 meV. One mean stands for them only roughly.", "Electrons, at the zone-boundary point k = (0, 0.5, 0.5): the conductivity mass is 3.6, and α uses ⟨√m⟩² = 4.1, over 2 bands. Summed over the polar modes, α is 6.15, and with a mean phonon of 54 meV the length √(ħ/2mω) is 4.1 Å. The polaron is bound by 375 meV, and its mass is 61. With the band's anisotropy, the coupling adds to the polaron's mass, to first order, as α = 8.20 would in a round band. The bands' mixing, which is left out, would make the polaron heavier. By direction and band, the masses run from about 1.9 to 62 or more, so one mass stands for them only roughly. The polaron's binding and mass count as no value, since so strongly coupled a carrier may well trap itself and hop, which a large polaron's model doesn't describe.", "Holes, at the zone-boundary point k = (0.5, 0, 0): the conductivity mass is 3.3, and α uses ⟨√m⟩² = 3.5. Summed over the polar modes, α is 5.74, and with a mean phonon of 54 meV the length √(ħ/2mω) is 4.5 Å. The polaron is bound by 342 meV, and its mass is 30. With the band's anisotropy, the coupling adds to the polaron's mass, to first order, as α = 7.07 would in a round band. By direction and band, the masses run from about 1.9 to 18 or more, so one mass stands for them only roughly. The polaron's binding and mass count as no value, since so strongly coupled a carrier may well trap itself and hop, which a large polaron's model doesn't describe.", "Each band within 0.12 eV of an edge is calculated out to 0.4 Å⁻¹ from it, and interpolated smoothly between the calculated directions. The conductivity mass is from the carriers' mean squared speed in those bands, by Boltzmann's weights. Their kT is set to two fifths of the phonons' energy, so that a parabolic band's current would be carried at that energy.", "For the coupling and the range of masses, a band is taken as a parabola in each direction, which understates α and the polaron's mass where it flattens further out. Where it doesn't reach the phonons' energy, the parabola is fitted where it comes nearest to that, and is rough. In the coupling, a split-off band counts by its Boltzmann factor at 300 K, or is left out if it's over 0.04 eV away and flat in some direction. A polaron's mass is the conductivity mass times the factor that Feynman's whole solution gives for the ellipsoid that best fits its band."]}, "run_times": {"this_property": ["Our DFT code, r²SCAN DFPT Γ-point phonons, permittivity and Born charges with their ground state (28 atoms, 24 k-points): 26 min on 16 vCPUs (Intel Xeon).", "Our DFT code, r²SCAN single point with band energies, 2 runs (28 atoms, 24 k-points, bands at 105 k-points): 28 to 38 s each on 16 vCPUs (Intel Xeon).", "Our DFT code, r²SCAN single point with band energies, 4 runs (28 atoms, 24 k-points, bands at 10 k-points): 24 to 32 s each on 4 vCPUs (Intel Xeon), summing to 1.9 min.", "Together these used 7.2 vCPU-hours."]}}